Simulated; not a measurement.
{"formula": "Ni2P", "space_group": "P-62m", "property": "relaxed structure and ground state", "method": {"name": "PBE0", "program": "dft", "in_general": "The crystal is relaxed with density functional theory in a plane-wave PAW code, using PBE0, a hybrid functional with a quarter of exact exchange, with spin. DFT starts from a learned potential's guess (PET-MAD or PET-OMat) where that lies near the starting structure, and from the starting structure too where the guess goes far. A few collinear magnetic orders are tried wherever a moment survives, and the relaxation keeps the starting symmetry unless such an order lowers it. All this is at 0 K, for perfectly ordered crystals, without zero-point energy, spin–orbit coupling, a Hubbard U or long-range dispersion forces. Here r²SCAN relaxes each crystal first and searches its magnetic orders. PBE0 then relaxes it again on a coarser k-mesh, and its energy is corrected to the usual mesh by the change that r²SCAN shows between the two. In HSE06, where we tested it, that leaves an error of about 2 meV per atom in an insulator, and up to 20 in a metal. Where both functionals give a crystal no moments and a gap of over 0.15 eV, and r²SCAN shows that the coarser mesh displaces its structure, that is corrected in the same way.", "caveats": ["Elemental Ni's magnetic order and energy are in doubt, since its d orbitals have several states. In our tests in HSE06, a ferromagnet of lower symmetry lay 0.05 eV per atom below the cubic one that was compared."]}, "notes": ["PBE0 began from r²SCAN's result, and ran on a coarser k-mesh. Its energy is corrected to the usual mesh by the change that r²SCAN shows between the two, which in a metal leaves it uncertain by 5 to 20 meV per atom.", "Elemental Ni's magnetic order and energy are in doubt, since its d orbitals have several states. In our tests in HSE06, a ferromagnet of lower symmetry lay 0.05 eV per atom below the cubic one that was compared."], "structure": {"cell": {"a": 5.807, "c": 3.299}, "sites": [["Ni", "3f", 0.41, 0, 0], ["Ni", "3g", 0.7436, 0, 0.5], ["P", "1a", 0, 0, 0], ["P", "2d", "1/3", "2/3", 0.5]], "relaxed_in": "PBE0", "starting_structure": "a measured one from the Crystallography Open Database", "before_relaxation": {"space_group": "P-62m", "cell": {"a": 5.859, "c": 3.382}, "sites": [["Ni", "3f", 0.4043, 0, 0], ["Ni", "3g", 0.7425, 0, 0.5], ["P", "1a", 0, 0, 0], ["P", "2d", "1/3", "2/3", 0.5]]}}, "values": {"volume_Å3_per_atom": 10.7, "density_g_per_cm3": 7.67, "formation_energy_eV_per_atom": -0.545, "band_gap_eV": 0.0, "magnetic_order": "none"}, "measured": ["Measured at an unlisted temperature: a = 5.859 Å and c = 3.382 Å (Arkiv foer Kemi 23, 335, 1965; COD 1537576). The relaxed volume is 4.2% smaller. In the measured cell, the relaxed fractional coordinates put every atom within 0.04 Å of its measured place."], "notes_on_the_results": {"notes": ["Relaxed Ni₂P: space group P-62m, 9 atoms in the primitive cell, 10.70 Å³ per atom, 7.67 g/cm³", "Neighbours: Ni1 has 5 P (1 at 2.38 and 4 at 2.41 Å) and 6 Ni (2 at 2.54 and 4 at 2.66 Å). Ni2 has 4 P (2 at 2.19 and 2 at 2.22 Å) and 8 Ni (2 at 2.54, 2 at 2.58 and 4 at 2.66 Å) [NiP₄ tetrahedron, angles 96 to 116°]. P1 has 9 Ni (6 at 2.22 and 3 at 2.38 Å) [PNi₉ tricapped trigonal prism]. P2 has 9 Ni (3 at 2.19 and 6 at 2.41 Å) [PNi₉ tricapped trigonal prism].", "Formation energy: −0.545 eV per atom, from fcc Ni (space group Fm-3m, antiferromagnetic in the lowest state that our search found in PBE0, unlike the real metal) and black P (space group Cmce; measured enthalpies usually start from red P or else from white P, which lies higher).", "Magnetism: no moments. No lower state with moments came from a search in r²SCAN, or from a start with high spins in PBE0.", "r²SCAN had relaxed the crystal to 10.89 Å³ per atom.", "Band gap (PBE0): none, so it is a metal."]}, "run_times": {"this_calculation": ["r²SCAN single point, 12 runs (9 atoms): from 5 s (200 k-points) to 27 s (396 k-points, spin-polarised, light settings) on 4 vCPUs, summing to 2.8 min.", "r²SCAN single point, 2 runs (18 atoms, spin-polarised, light settings): 10 s (198 k-points) and 26 s (6×6×6 k-mesh) on 16 vCPUs.", "r²SCAN relaxation (9 atoms, 539 k-points, 6 steps): 27 s on 4 vCPUs (Intel Xeon Platinum 8259CL).", "PBE0 single point, 3 runs (9 atoms, 200 k-points): from 49 s to 3.1 min (spin-polarised) on 16 vCPUs, summing to 6.5 min.", "PBE0 relaxation (9 atoms, 200 k-points, 6 steps): 2.3 min on 16 vCPUs (AMD EPYC).", "Together these used 2.7 vCPU-hours."]}}